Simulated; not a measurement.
{"formula": "Ca8IrBi2", "space_group": "C2/m", "property": "Bader charges", "method": {"name": "r²SCAN, with Bader's analysis of the density", "program": "our DFT code", "known_error": "In our tests on over 100 crystals, our DFT code's and VASP's mean charges of an element differed by 0.01 e in the median, and by about 0.3 e at most, in perchlorates, where our DFT code's match a calculation with all the electrons."}, "notes": ["Sites are numbered by element in the order of the structure's list, and are given only where an element's atoms differ by 0.05 e or more.", "A Bader charge is not an oxidation state: in a salt it's usually smaller, and in an alloy it also counts how the atoms share the space.", "Our own script averages the atoms' charges, and gives any maximum of the density on a bond between two like atoms of a non-metal or metalloid to those atoms.", "Electrons between the atoms, as in an electride, count as an atom's unless the density has a maximum there.", "The values leave out spin–orbit coupling.", "The remaining notes are on the crystal's structure and ground state.", "r²SCAN can give a metal moments that are too large, or that the real one lacks, and can choose the wrong order."], "caution": "The crystal's structure or ground state is in some doubt; see the notes after the results.", "structure": {"cell": {"a": 20.191, "b": 5.187, "c": 7.024, "beta": 106.05}, "sites": [["Ca", "4i", 0.0849, 0, 0.4151], ["Ca", "4i", 0.1404, 0, 0.9679], ["Ca", "4i", 0.2837, 0, 0.6979], ["Ca", "4i", 0.4741, 0, 0.1912], ["Ir", "2a", 0, 0, 0], ["Bi", "4i", 0.3157, 0, 0.2643]], "relaxed_in": "r²SCAN", "starting_structure": "a calculated one from the Alexandria database"}, "values": {"mean_charges_e": {"Ca": 1.13, "Ir": -4.29, "Bi": -2.37}, "charges_of_unlike_sites_e": {"Ca1": 1.04, "Ca2": 1.17, "Ca3": 1.2, "Ca4": 1.1}, "mean_basin_volumes_Å3": {"Ca": 19.8, "Ir": 71.9, "Bi": 61.6}}, "ground_state": {"method": "r²SCAN", "program": "our DFT code", "energy_above_hull_meV_per_atom": 101, "magnetic_order": "ferromagnetic", "kind_of_order_is_decided_in_this_method": false}, "notes_on_the_results": {"notes": ["The remaining notes are on the crystal's structure and ground state.", "The magnetic order is undecided, since a rougher run with opposed spins, which are slight within the atomic spheres, ended near or below parallel spins and wasn't followed up."]}, "run_times": {"this_property": ["Our DFT code, r²SCAN single point with Bader charges (11 atoms, 280 k-points, spin-polarised): 43 s on 16 vCPUs (Intel Xeon)."]}}